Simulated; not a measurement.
{"formula": "Ag3ZnF7", "space_group": "Cm", "property": "orbital make-up of the electronic states", "method": {"name": "r²SCAN, with Löwdin's projections of the states", "program": "our DFT code", "known_error": "In our tests on 61 crystals, our DFT code and VASP agreed within 0.05 eV on a centre and 1 point on a share nine times in ten, but another choice of orbitals often changes a share by 10 to 60% of itself, and typically moves a centre by 0.1 eV, or by 0.3 for an early metal's d and 0.7 for a metal's p."}, "notes": ["Our DFT code projects the states on free atoms' orbitals, made orthogonal by Löwdin's method, and our own script averages over energy, so counts and shares are approximate.", "A shell's centre is the mean energy of the middle 80% of its filled states, over all its element's atoms, and its marks are the means around their 10% and 90% points. Its count includes its share of the bonds, so a formally empty shell has one too.", "What a shell has below the lowest energy that is counted, as in the 2s bands of N, O and F, is left out, so its count can be short.", "In our tests against measurement (in arXiv:1505.05245 and arXiv:2007.11150), r²SCAN put the d states of Zn and Cd 1.6 to 3.2 eV too high.", "Energies are from the valence-band top, and states are counted down to −12 eV, or −17 for Zn 3d. A shell may have gaps between its marks, so its centre is a mean and needn't be a level. Weight in a distant band can pull a mark far out, and the centre too.", "The shares of the highest filled and the lowest empty state are means over any states that are degenerate with them. Those within 0.3 eV can differ, since a flatter band nearby can outweigh that state.", "The rest of the states lies in shells that aren't named, such as most elements' outer s, or in no orbital, as between the atoms. Most metals' empty p shells aren't projected on, so their neighbours' counts and shares take in part of that weight.", "The remaining notes are on the crystal's structure and ground state.", "r²SCAN can choose the wrong magnetic order, or give one to a crystal that really has none."], "caution": "The crystal's structure or ground state is in some doubt; see the notes after the results.", "structure": {"cell": {"a": 7.563, "b": 7.767, "c": 5.572, "beta": 114.2}, "sites": [["Ag", "2a", 0, 0, 0], ["Ag", "4b", 0.0077, 0.2745, 0.5018], ["Zn", "2a", 0.5036, 0, 0.9999], ["F", "2a", 0.3341, 0, 0.1947], ["F", "2a", 0.6621, 0, 0.778], ["F", "2a", 0.9959, 0, 0.4585], ["F", "4b", 0.1429, 0.3019, 0.2446], ["F", "4b", 0.3713, 0.2045, 0.7591]], "relaxed_in": "r²SCAN", "starting_structure": "a calculated one from the Alexandria database"}, "values": {"filled_shells": {"Ag 4d": {"electrons_per_atom": 9.5, "centre_eV": -2.07, "lower_mark_eV": -4.9, "upper_mark_eV": -0.6}, "Zn 3d": {"electrons_per_atom": 10.0, "centre_eV": -4.17, "lower_mark_eV": -5.7, "upper_mark_eV": -2.1}, "F 2p": {"electrons_per_atom": 5.7, "centre_eV": -3.79, "lower_mark_eV": -5.7, "upper_mark_eV": -1.4}}, "shares_within_0.3_eV_of_the_valence_band_top_percent": {"Ag 4d": 74, "F 2p": 23, "Zn 3d": 1, "the rest": 2}, "shares_within_0.3_eV_of_the_conduction_band_bottom_percent": {"Ag 4d": 59, "F 2p": 38, "the rest": 3}, "shares_of_the_highest_filled_state_percent": {"Ag 4d": 73, "F 2p": 24, "Zn 3d": 1, "the rest": 1}, "shares_of_the_lowest_empty_state_percent": {"Ag 4d": 60, "F 2p": 36, "the rest": 3}}, "ground_state": {"method": "r²SCAN", "program": "our DFT code", "energy_above_hull_meV_per_atom": 63, "magnetic_order": "antiferromagnetic"}, "notes_on_the_results": {"notes": ["The remaining notes are on the crystal's structure and ground state.", "Started from a learned potential's guess instead, DFT relaxes the crystal into another form, with space group P-1 and 13.65 Å³ per atom, which is 5 meV per atom lower.", "Without a U, the gap in r²SCAN of a compound with moments on an open d shell can be several times too narrow."]}, "run_times": {"this_property": ["Our DFT code, r²SCAN single point with density of states (11 atoms, 6×6×6 k-mesh, 11×11×11 k-mesh for the density of states, spin-polarised): 2.3 min on 16 vCPUs (AMD EPYC)."]}}